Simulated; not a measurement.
{"material": "amorphous SiO₂/largely crystalline HfO₂ with an oxide layer of 50% B and 50% Dy", "family": "dipole layers between amorphous silica and largely crystalline hafnia", "design": {"dopant": "B", "codopant": "Dy", "share": 50}, "added_cations_1e14_per_cm2": {"B": 3.63, "Dy": 3.63}, "method": "Learned potentials made this structure. NEP89 quenched the two films, and PET-MAD relaxed them, and then, with every mass set to 25 u, melted the middle of the stack at 5000 K, held it at 3200 K for 4.5 ps, cooled it to 1400 K in 9 ps and then to 100 K, and relaxed it. r²SCAN in our DFT code at 500 eV (PAW, Γ point, dipole correction) then relaxed it for up to 12 steps, towards 0.12 eV/Å. Atoms tagged 0 stayed where the potentials put them, and those tagged 2 moved as one body. The undoped stacks' and crystalline oxides' values were calculated beforehand in our DFT code, with the same PAW files. A threshold shift is the vacuum step of a blank, which is the same stack with a layer of HfO₂, less this stack's. The learned potential is poor for open 4f shells, so it melted Y in place of Dy, and only the DFT relaxation tells the two apart. There Dy is trivalent, with its 4f electrons held in the core, so their levels are left out of the gap.", "check_against_measurements": "This method missed its check: for six elements, differences between mean shifts were 0.32 V off, where 0.25 was allowed and predicting no change gives 0.44. That supports a large change's direction, and not its size. The other quantities are unchecked. No measured shift was compared for B. Measured with Dy alone, in other stacks: about −0.25 V from a 1 nm cap, of which an unknown share reached the interface (Van Elshocht et al., Journal of Vacuum Science and Technology B 27, 209, 2009).", "limits": "There is no silicon channel, gate metal or fixed charge, and the layer was put at the interface by hand. The potentials have no explicit long-range electrostatics. PET-MAD's energies favour large dipoles more than r²SCAN's do, so it probably exaggerates differences between layers. The slab's free faces can set its gap. The melt's height is fixed by an assumed volume for each oxide, which the added thickness mostly repeats.", "note": "This is one small glass. Its step scatters from glass to glass by 0.6 to 1.2 V, depending on the layer, so only the mean of many is a prediction. A state's shares are as our DFT code divides it among the atoms, and another division would give other shares.", "caution": "Some of these results are doubtful; see the notes after them.", "zero_of_the_shifts": "The blank only adds HfO₂ to HfO₂, which should shift nothing, yet its vacuum step lies 0.26 ± 0.05 V from that of the stack with no layer, for an unknown cause. So the zero of these shifts is unsure by about that much, and those from the blank were mostly more negative than the measured ones.", "threshold_shift_of_all_cells_V": {"mean": -0.361, "standard_error": 0.077, "cells": 128, "mean_from_the_stack_with_no_layer": -0.097}, "r2SCAN": {"vacuum_step_hafnia_less_silica_eV": -1.122, "slab_gap_eV": 4.148, "highest_filled_state_shares": {"Si": 0.0, "O": 0.93, "Hf": 0.04, "B": 0.02, "Dy": 0.01}, "lowest_empty_state_shares": {"Si": 0.0, "O": 0.4, "Hf": 0.6, "B": 0.0, "Dy": 0.0}, "threshold_shift_V": -0.719, "largest_force_left_eV_per_angstrom": 0.166, "dopants": {"B": {"effective_coordination_number": 2.95, "oxygen_bond_angstrom": 1.37, "share_of_its_oxygens_on_Si": 0.36, "share_of_its_oxygens_on_Hf": 0.45}, "Dy": {"effective_coordination_number": 5.36, "oxygen_bond_angstrom": 2.25, "share_of_its_oxygens_on_Si": 0.37, "share_of_its_oxygens_on_Hf": 0.63}}, "Si_O_Si_bridges": 42, "oxygens_on_one_Si": 12, "O_O_bonds": 0}, "structure_from_the_learned_potentials": {"cell_angstrom": [10.5, 10.5, 29.0], "elements": "Si O O O O Si Si O O O Si O Si O O Si Si O Si Si O O O O O O O Si O O Si O O O O O O O Si O Si Si O O Si O Si O O O O Si O O O O Si O O O Si O O Si O O Si O O Si Si Si O O O O Hf O O Hf Hf O O O O O Hf O O O O O Hf O O O Hf O O O O O O Hf O O Hf Hf Hf O O O O O Hf O O Hf Hf Hf O O Hf O O Hf O O O O Hf Hf O O Hf O Hf O Hf Hf O Hf Hf O O O B O O Dy O Dy O O B O O Dy B O Dy O O B", "tags": "11111010010010001101010101001101001111001001101010010010000111100101101111211121121112111212112221221111212212122111111222222121212211222212222211111111111111111111", "positions_angstrom": [[9.526, 3.486, 12.156], [6.547, 8.698, 12.232], [1.855, 8.642, 10.928], [8.233, 10.458, 13.351], [4.699, 7.816, 17.401], [1.683, 9.349, 5.932], [9.209, 6.803, 9.65], [3.358, 4.165, 8.528], [4.925, 0.256, 5.69], [8.247, 7.8, 10.483], [9.61, 0.079, 6.117], [5.833, 0.377, 8.157], [4.331, 3.322, 14.135], [0.012, 7.313, 8.809], [5.95, 8.423, 5.361], [5.747, 9.278, 8.427], [8.049, 2.243, 10.018], [10.376, 3.28, 16.197], [7.364, 8.308, 6.205], [3.662, 1.438, 11.521], [2.105, 6.207, 7.776], [1.905, 6.407, 12.117], [8.967, 1.576, 5.939], [9.648, 2.013, 12.766], [4.511, 8.769, 7.481], [5.403, 8.961, 9.94], [7.072, 8.589, 7.788], [4.584, 9.181, 5.887], [9.174, 3.308, 10.585], [5.943, 3.159, 13.974], [1.116, 0.447, 8.238], [4.844, 0.306, 11.733], [8.209, 4.13, 6.629], [3.106, 8.949, 5.209], [6.318, 6.133, 11.376], [4.053, 8.196, 12.074], [6.61, 2.769, 10.48], [2.315, 0.644, 11.959], [8.014, 2.541, 6.861], [8.266, 6.064, 8.529], [7.31, 7.334, 11.753], [0.682, 6.831, 7.404], [0.907, 7.991, 6.326], [8.201, 6.805, 13.022], [5.207, 9.226, 11.522], [1.533, 2.036, 8.223], [9.13, 0.565, 12.186], [8.243, 2.182, 8.433], [1.537, 4.852, 10.055], [2.145, 10.183, 7.244], [6.48, 2.259, 6.453], [1.293, 10.112, 11.236], [10.131, 0.107, 7.674], [10.202, 5.732, 6.748], [3.893, 2.718, 12.586], [7.892, 6.78, 6.036], [8.597, 5.654, 6.98], [3.987, 2.076, 7.263], [8.492, 9.428, 5.797], [9.913, 6.008, 10.887], [0.834, 5.424, 11.385], [3.448, 6.602, 10.012], [8.283, 4.4, 12.775], [5.31, 1.259, 6.894], [0.48, 10.253, 5.238], [3.54, 1.994, 9.985], [3.064, 2.584, 8.461], [1.021, 0.14, 9.771], [3.954, 4.929, 14.057], [2.675, 5.5, 9.096], [2.858, 7.447, 11.295], [1.828, 6.681, 16.694], [3.685, 0.038, 20.118], [3.545, 5.277, 20.174], [1.919, 9.188, 21.977], [3.407, 7.913, 19.724], [7.286, 9.353, 18.143], [5.155, 6.48, 15.409], [8.918, 9.188, 21.975], [0.214, 9.352, 18.481], [1.956, 6.473, 19.726], [3.67, 8.862, 23.79], [0.176, 5.296, 19.887], [6.907, 7.539, 16.665], [0.105, 2.562, 19.794], [1.915, 1.215, 21.775], [8.908, 6.798, 16.264], [3.811, 2.485, 19.559], [9.019, 0.029, 18.133], [5.418, 3.936, 21.975], [1.805, 2.991, 18.108], [8.919, 3.94, 21.979], [3.56, 9.325, 18.393], [0.301, 7.845, 19.801], [3.668, 1.169, 23.73], [0.168, 6.421, 23.74], [3.67, 10.301, 22.259], [7.098, 2.569, 20.066], [7.169, 6.42, 23.735], [1.92, 3.94, 21.974], [8.756, 2.827, 18.172], [7.216, 0.017, 19.998], [9.118, 8.056, 17.986], [7.156, 4.012, 18.626], [0.171, 3.61, 23.789], [5.356, 10.287, 18.189], [5.418, 7.715, 23.365], [0.168, 10.303, 22.26], [10.498, 3.883, 18.095], [7.167, 3.61, 23.791], [0.329, 6.126, 16.536], [0.168, 8.863, 23.788], [8.916, 1.216, 21.779], [5.869, 2.487, 17.803], [8.864, 10.291, 15.201], [1.926, 0.072, 18.213], [1.804, 8.166, 17.425], [1.936, 1.585, 19.622], [8.915, 6.719, 19.631], [8.918, 7.716, 23.366], [8.92, 6.467, 21.781], [3.67, 6.42, 23.737], [5.418, 2.464, 23.365], [5.416, 1.215, 21.779], [0.168, 1.17, 23.732], [5.457, 1.315, 19.634], [7.167, 8.861, 23.79], [8.702, 5.418, 18.006], [5.416, 6.463, 21.782], [7.166, 7.857, 19.529], [8.919, 2.464, 23.365], [1.918, 7.717, 23.369], [8.399, 5.427, 14.916], [7.283, 5.321, 20.168], [0.169, 5.055, 22.266], [5.42, 9.186, 21.973], [3.67, 5.053, 22.264], [7.169, 1.168, 23.736], [8.888, 1.434, 19.685], [7.169, 5.052, 22.264], [1.917, 6.467, 21.784], [1.919, 2.464, 23.361], [7.17, 10.302, 22.262], [3.668, 3.61, 23.789], [5.562, 5.09, 18.028], [10.417, 10.076, 12.052], [5.574, 7.281, 16.486], [10.44, 0.906, 15.714], [7.127, 10.258, 16.205], [5.307, 6.624, 19.553], [0.151, 0.052, 20.125], [6.087, 4.13, 11.942], [2.45, 5.679, 17.833], [4.014, 2.696, 15.575], [3.954, 6.009, 14.956], [8.404, 0.814, 10.752], [2.755, 6.535, 15.364], [6.348, 1.8, 15.8], [9.792, 2.131, 15.798], [9.49, 8.443, 15.383], [3.807, 3.749, 17.754], [0.423, 4.255, 12.422], [8.432, 2.025, 15.474], [8.318, 5.576, 13.605]]}, "structure_after_r2SCAN": {"cell_angstrom": [10.5, 10.5, 29.0], "elements": "Si O O O O Si Si O O O Si O Si O O Si Si O Si Si O O O O O O O Si O O Si O O O O O O O Si O Si Si O O Si O Si O O O O Si O O O O Si O O O Si O O Si O O Si O O Si Si Si O O O O Hf O O Hf Hf O O O O O Hf O O O O O Hf O O O Hf O O O O O O Hf O O Hf Hf Hf O O O O O Hf O O Hf Hf Hf O O Hf O O Hf O O O O Hf Hf O O Hf O Hf O Hf Hf O Hf Hf O O O B O O Dy O Dy O O B O O Dy B O Dy O O B", "tags": "11111010010010001101010101001101001111001001101010010010000111100101101111211121121112111212112221221111212212122111111222222121212211222212222211111111111111111111", "positions_angstrom": [[9.483, 3.45, 12.103], [6.546, 8.707, 12.238], [1.734, 8.559, 11.063], [8.266, 10.42, 13.543], [5.119, 7.112, 17.304], [1.683, 9.349, 5.932], [9.213, 6.803, 9.651], [3.358, 4.165, 8.528], [4.925, 0.256, 5.69], [8.272, 7.811, 10.493], [9.61, 0.079, 6.117], [5.833, 0.377, 8.157], [4.635, 2.948, 13.999], [0.012, 7.313, 8.809], [5.95, 8.423, 5.361], [5.747, 9.278, 8.427], [8.005, 2.216, 10.013], [10.77, 3.082, 16.146], [7.364, 8.308, 6.205], [3.627, 1.336, 11.467], [2.105, 6.207, 7.776], [1.928, 6.306, 12.154], [8.967, 1.576, 5.939], [9.508, 2.029, 12.819], [4.511, 8.769, 7.481], [5.412, 8.9, 9.925], [7.072, 8.589, 7.788], [4.584, 9.181, 5.887], [9.22, 3.199, 10.534], [6.185, 2.612, 13.654], [1.116, 0.447, 8.238], [4.811, 0.227, 11.68], [8.209, 4.13, 6.629], [3.106, 8.949, 5.209], [6.304, 6.177, 11.342], [4.037, 8.156, 12.068], [6.582, 2.836, 10.372], [2.275, 0.574, 11.931], [8.014, 2.541, 6.861], [8.266, 6.064, 8.529], [7.311, 7.348, 11.744], [0.682, 6.831, 7.404], [0.907, 7.991, 6.326], [8.182, 6.803, 13.025], [5.196, 9.164, 11.5], [1.533, 2.036, 8.223], [9.015, 0.565, 12.276], [8.243, 2.182, 8.433], [1.537, 4.834, 10.048], [2.145, 10.183, 7.244], [6.48, 2.259, 6.453], [1.213, 10.065, 11.246], [10.131, 0.107, 7.674], [10.202, 5.732, 6.748], [3.89, 2.55, 12.549], [7.892, 6.78, 6.036], [8.597, 5.654, 6.98], [3.987, 2.076, 7.263], [8.492, 9.428, 5.797], [9.924, 5.993, 10.876], [0.828, 5.376, 11.389], [3.409, 6.613, 10.024], [8.216, 4.433, 12.553], [5.31, 1.259, 6.894], [0.48, 10.253, 5.238], [3.518, 1.944, 9.956], [3.064, 2.584, 8.461], [1.047, 0.036, 9.745], [4.551, 4.615, 13.813], [2.675, 5.5, 9.096], [2.813, 7.407, 11.338], [2.19, 6.002, 16.517], [4.109, -0.654, 19.972], [3.975, 4.558, 19.859], [2.385, 8.45, 21.803], [3.906, 7.205, 19.656], [7.781, 8.78, 17.992], [5.714, 6.168, 15.16], [9.384, 8.45, 21.801], [0.681, 8.672, 18.346], [2.388, 5.85, 19.563], [4.135, 8.123, 23.615], [0.637, 4.594, 19.809], [7.352, 7.14, 16.578], [0.676, 1.852, 19.757], [2.381, 0.477, 21.601], [9.366, 6.361, 16.122], [4.283, 1.795, 19.468], [9.577, -0.535, 17.863], [5.884, 3.198, 21.801], [2.301, 2.143, 17.915], [9.385, 3.201, 21.805], [4.031, 8.609, 18.308], [0.733, 7.156, 19.688], [4.134, 0.43, 23.556], [0.633, 5.683, 23.566], [4.136, 9.562, 22.085], [7.564, 1.903, 19.84], [7.634, 5.681, 23.561], [2.385, 3.201, 21.8], [9.365, 2.263, 18.153], [7.749, -0.632, 19.814], [9.565, 7.468, 17.907], [7.669, 3.354, 18.374], [0.637, 2.872, 23.614], [5.809, 9.563, 18.122], [5.884, 6.977, 23.191], [0.633, 9.564, 22.086], [11.152, 3.235, 18.111], [7.633, 2.872, 23.616], [0.769, 5.899, 15.868], [0.633, 8.125, 23.614], [9.382, 0.478, 21.604], [6.256, 1.859, 17.634], [9.262, 10.029, 15.264], [2.398, -0.673, 18.024], [2.289, 7.349, 17.472], [2.448, 0.826, 19.473], [9.33, 6.071, 19.488], [9.384, 6.978, 23.192], [9.385, 5.729, 21.607], [4.136, 5.681, 23.563], [5.884, 1.726, 23.191], [5.882, 0.476, 21.605], [0.634, 0.431, 23.558], [5.939, 0.665, 19.458], [7.632, 8.123, 23.616], [9.193, 4.903, 17.798], [5.882, 5.724, 21.608], [7.622, 7.21, 19.394], [9.384, 1.726, 23.19], [2.383, 6.978, 23.195], [8.597, 5.201, 14.725], [7.746, 4.613, 19.965], [0.635, 4.316, 22.092], [5.885, 8.448, 21.799], [4.135, 4.315, 22.09], [7.635, 0.43, 23.562], [9.406, 0.798, 19.534], [7.635, 4.313, 22.089], [2.383, 5.729, 21.61], [2.384, 1.726, 23.187], [7.636, 9.564, 22.088], [4.134, 2.872, 23.615], [6.074, 4.478, 17.794], [10.321, 10.116, 12.033], [6.053, 6.805, 16.355], [10.77, 0.807, 15.37], [7.505, 9.911, 16.212], [5.813, 5.948, 19.387], [0.604, -0.662, 19.96], [6.05, 4.156, 11.866], [2.365, 4.817, 17.659], [4.377, 2.44, 15.484], [4.539, 5.576, 14.831], [8.235, 0.809, 10.858], [3.361, 5.849, 15.432], [6.692, 1.35, 15.515], [10.119, 1.99, 15.692], [9.813, 8.182, 15.408], [4.25, 3.164, 17.757], [0.378, 4.204, 12.4], [8.713, 1.883, 15.619], [8.347, 5.527, 13.471]]}, "notes_on_the_results": {"known_limit": "Where our DFT code holds a lanthanide's 4f shell in the core, it uses pslibrary's PAW files with an added f projector. That projector was set by agreement with VASP, so a repeat in VASP isn't wholly independent. "}, "run_times": ["melt and quench of 2 cells with the learned potential PET-MAD, 64 runs (164 atoms): 2,063 to 5,415 s each on 4 vCPUs (AMD EPYC, Intel Xeon).", "r²SCAN relaxation in our DFT code, 128 runs (164 atoms): 121 to 945 s each on 16 vCPUs (AMD EPYC, Intel Xeon).", "HSE06 single point in our DFT code, 4 runs (164 atoms): 488 to 1,310 s each on 16 vCPUs (AMD EPYC, Intel Xeon)."]}